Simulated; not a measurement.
{"material": "amorphous Ta₅₆Ge₃₃Ti₁₁ oxide", "family": "optical oxide films and glasses", "design": {"base": "Ta", "second": "Ge", "second_percent": 33, "third": "Ti", "third_percent": 11, "fourth": null, "fourth_percent": 0}, "nominal_atomic_percent": {"Ge": 10.06, "O": 69.51, "Ta": 17.07, "Ti": 3.35}, "method": "One cell of this glass, which learned potentials quenched from the melt and DFT then relaxed. One cell's values scatter about the glass's. Springs kept the hot anions from pairing. So fast a quench leaves more disorder than a real glass has, and the composition may really crystallise or unmix. VASP then calculated the cells in r²SCAN+rVV10 at one k-point, without spin. A cell counts as relaxed if no force is over 0.15 eV/Å. A learned potential proposes how the ions follow a strain or a field, and directions in which it slides are pinned. That can leave one cell's modulus a fifth too high. The moduli are Voigt's averages, an upper bound. Neighbours are counted within 1.32 times the cation's usual distance to its three nearest anions, and their means are over the cations. The mean bond length averages each kind of bond's median. The formation energy is from the elements' crystals and molecules, whose runs had their own cutoff and k-meshes, with no correction. The electrons' responses are plain r²SCAN's. The spectrum is of independent electrons on a finer mesh, with the empty bands raised by HSE06's shift. Tauc's line is fitted where α is 30,000 to 200,000 per cm, and no gap is given where it ends well below the cells' lowest transitions. The index is at 633 nm, from ε∞ in a finite field, with that spectrum's dispersion.", "check_against_measurements": {"summary": "Against measurements on dense films and bulk glasses of oxides and oxynitrides, this method's mean error, and its root-mean-square error in a change, were: density 1% low and 5% (45 cases); Young's modulus 18% low and 21% (29 cases); index 1% high and 3% (34 cases); dielectric constant κ 3% low and 37% (76 cases); Tauc gap 13% low and 23% (31 cases, and 1 with no value). Over amorphous materials of all sorts, they were 1% high and 2% for 50 bond lengths, and 1% high and 13% for 53 coordination numbers. No formation energy or thermal conductivity was compared.", "properties": {"density": {"bar": "met", "least_change_taken_as_resolved": "12%"}, "Young's modulus": {"bar": "missed, with an error in a change of 21% (23% among films), against a bar of 11% and 64% for predicting no change", "least_change_taken_as_resolved": "26%"}, "refractive index": {"bar": "missed, with an error in a change of 4.1% among films, against a bar of 3.5% and 19% for predicting no change", "least_change_taken_as_resolved": "7%"}, "dielectric constant κ": {"bar": "missed, with an error in a change of 37% (45% among films), against a bar of 15% and 90% for predicting no change", "least_change_taken_as_resolved": "57%"}, "Tauc gap": {"bar": "missed, with an error in a change of 23%, against a bar of 9% and 39% for predicting no change", "least_change_taken_as_resolved": "26%"}, "mean bond length": {"bar": "missed, with an error in a change of 2.7% among films, against a bar of 2% and 22% for predicting no change", "least_change_taken_as_resolved": "4%"}, "mean coordination number": {"bar": "missed, with an error in a change of 13% (15% among films), against a bar of 10% and 69% for predicting no change", "least_change_taken_as_resolved": "17%"}}}, "atoms_in_the_cell": {"Ge": 11, "O": 68, "Ta": 16, "Ti": 3}, "density_g_per_cm3": 6.638, "youngs_modulus_gpa": 115.343, "mean_coordination": 5.4, "mean_bond_length_angstrom": 1.913, "formation_energy_ev_per_atom": -2.6, "bulk_modulus_gpa": 97.054, "shear_modulus_gpa": 44.297, "failures": [], "structure_from_the_learned_potential": {"cubic_cell_side_angstrom": 10.766, "positions_angstrom": {"Ge": [[1.311, 2.932, 6.039], [2.27, 9.11, 3.367], [5.02, 3.415, 4.98], [2.077, 3.645, 8.872], [1.842, 8.976, 0.064], [8.193, 6.569, 1.113], [3.0, 6.659, 9.188], [10.333, 2.063, 2.387], [4.45, 10.696, 5.176], [8.206, 9.47, 10.615], [3.546, 4.45, 0.721]], "O": [[2.397, 2.72, 7.439], [8.511, 4.0, 7.556], [2.322, 7.319, 10.642], [8.061, 5.307, 10.571], [1.654, 4.88, 0.596], [2.127, 10.18, 7.455], [5.744, 9.121, 8.122], [6.97, 1.3, 7.808], [6.451, 6.403, 8.442], [5.821, 7.389, 6.027], [3.784, 9.066, 5.927], [6.348, 6.778, 0.732], [10.266, 2.726, 0.719], [7.979, 6.437, 2.882], [6.094, 10.301, 4.791], [6.241, 8.487, 2.918], [5.961, 1.592, 0.445], [0.595, 1.327, 5.969], [10.601, 9.38, 7.112], [4.326, 5.776, 9.96], [5.468, 4.129, 0.708], [2.126, 3.01, 4.516], [8.863, 8.157, 0.793], [0.695, 0.843, 9.224], [8.382, 8.772, 8.965], [8.04, 3.609, 2.227], [3.219, 3.304, 2.068], [0.802, 7.211, 7.597], [4.334, 1.801, 4.525], [3.299, 7.987, 8.09], [6.339, 3.002, 5.984], [10.481, 6.308, 9.817], [10.542, 3.566, 3.198], [0.307, 3.517, 9.347], [4.85, 0.573, 9.302], [9.788, 5.584, 1.646], [3.816, 0.814, 1.675], [3.219, 3.256, 10.134], [7.898, 8.566, 6.021], [8.429, 9.088, 3.737], [0.304, 4.259, 6.574], [9.186, 0.847, 2.771], [3.824, 5.887, 1.718], [1.14, 8.94, 4.688], [8.982, 6.749, 7.552], [5.477, 6.418, 3.764], [10.314, 5.824, 4.65], [8.811, 3.663, 5.117], [3.503, 7.846, 3.528], [7.927, 5.945, 5.189], [3.114, 10.003, 10.055], [3.095, 10.63, 3.913], [2.235, 5.324, 8.402], [6.558, 9.826, 0.205], [0.378, 8.971, 9.868], [4.229, 4.867, 5.566], [5.926, 3.701, 8.877], [1.128, 1.267, 2.508], [1.541, 9.266, 1.784], [6.602, 1.199, 2.858], [4.299, 8.917, 1.172], [8.056, 2.433, 9.897], [2.429, 6.85, 5.738], [9.512, 1.487, 7.855], [9.218, 0.117, 10.634], [8.448, 0.957, 5.396], [4.407, 0.574, 6.819], [5.579, 3.777, 3.376]], "Ta": [[6.229, 5.244, 9.893], [4.222, 6.77, 5.195], [1.696, 8.491, 6.48], [4.967, 7.369, 2.014], [10.7, 4.827, 0.111], [9.84, 1.712, 9.789], [2.806, 1.857, 3.088], [7.154, 7.979, 7.6], [7.217, 7.635, 4.388], [8.002, 2.373, 6.618], [4.8, 10.669, 0.405], [6.409, 2.861, 1.978], [9.413, 5.238, 6.419], [9.163, 4.868, 3.579], [4.02, 9.995, 8.075], [7.792, 0.075, 3.896]], "Ti": [[6.353, 2.002, 9.345], [0.342, 0.335, 7.473], [10.295, 7.839, 8.673]]}}, "structure_relaxed_by_dft": {"cubic_cell_side_angstrom": 10.721, "positions_angstrom": {"Ge": [[1.353, 2.888, 5.993], [2.228, 9.074, 3.329], [5.006, 3.41, 4.971], [2.087, 3.604, 8.817], [1.776, 8.929, 0.055], [8.172, 6.53, 1.138], [2.947, 6.59, 9.211], [10.31, 2.056, 2.379], [4.431, 10.592, 5.15], [8.203, 9.461, 10.638], [3.558, 4.435, 0.711]], "O": [[2.443, 2.669, 7.394], [8.624, 4.129, 7.527], [2.332, 7.287, 10.681], [8.076, 5.285, 10.505], [1.672, 4.872, 0.568], [2.03, 10.073, 7.295], [5.543, 9.011, 8.201], [6.95, 1.336, 7.722], [6.254, 6.396, 8.443], [5.816, 7.319, 6.057], [3.764, 8.924, 5.903], [6.34, 6.725, 0.715], [10.251, 2.727, 0.717], [7.95, 6.366, 2.908], [6.068, 10.153, 4.741], [6.334, 8.446, 2.809], [5.967, 1.567, 0.428], [0.6, 1.298, 5.899], [10.487, 9.24, 7.148], [4.277, 5.696, 9.958], [5.479, 4.087, 0.687], [2.198, 3.025, 4.497], [8.859, 8.119, 0.821], [0.692, 0.805, 9.116], [8.31, 8.807, 8.966], [8.064, 3.578, 2.23], [3.218, 3.285, 2.042], [0.322, 6.912, 7.15], [4.373, 1.762, 4.517], [2.997, 7.934, 8.075], [6.362, 3.12, 5.978], [10.48, 6.293, 9.694], [10.559, 3.54, 3.217], [0.318, 3.479, 9.301], [4.779, 0.59, 9.238], [9.793, 5.585, 1.637], [3.855, 0.801, 1.7], [3.218, 3.21, 10.088], [7.785, 8.641, 6.08], [8.472, 9.038, 3.802], [0.38, 4.209, 6.54], [9.186, 0.812, 2.766], [3.862, 5.843, 1.759], [1.101, 8.869, 4.662], [8.707, 6.748, 7.693], [5.489, 6.46, 3.779], [10.437, 5.851, 4.595], [8.839, 3.743, 5.12], [3.48, 7.83, 3.498], [8.104, 6.094, 5.24], [3.035, 9.976, 10.001], [3.055, 10.57, 3.913], [2.155, 5.308, 8.369], [6.539, 9.784, 0.212], [0.363, 8.872, 9.75], [4.22, 4.873, 5.543], [5.926, 3.677, 8.789], [1.148, 1.25, 2.5], [1.455, 9.24, 1.771], [6.602, 1.175, 2.866], [4.262, 8.889, 1.153], [8.04, 2.419, 9.835], [2.377, 6.737, 5.698], [9.477, 1.526, 7.797], [9.241, 0.135, 10.648], [8.394, 1.057, 5.367], [4.351, 0.529, 6.781], [5.58, 3.755, 3.357]], "Ta": [[6.234, 5.197, 9.852], [4.195, 6.79, 5.182], [1.555, 8.307, 6.42], [4.971, 7.359, 2.0], [10.667, 4.83, 0.078], [9.814, 1.729, 9.746], [2.833, 1.844, 3.077], [7.035, 7.959, 7.621], [7.21, 7.655, 4.406], [8.041, 2.521, 6.611], [4.782, 10.631, 0.375], [6.428, 2.839, 1.964], [9.6, 5.427, 6.444], [9.224, 4.889, 3.603], [3.879, 9.93, 8.045], [7.793, 0.085, 3.914]], "Ti": [[6.308, 1.971, 9.25], [0.294, 0.302, 7.405], [10.088, 7.811, 8.572]]}}, "run_times": ["melt and quench on the learned potential PET-MAD-S 1.6 (with VASP's single points, to correct its pressure), 6 runs (98 to 102 atoms): 4,391 to 10,381 s each on 4 vCPUs (Intel Xeon).", "r²SCAN+rVV10 relaxation in VASP, 6 runs (98 to 102 atoms): 926 to 2,606 s each on 16 vCPUs (AMD EPYC, Intel Xeon).", "r²SCAN response to a field in VASP, 4 runs (98 to 102 atoms): 1,847 to 2,733 s each on 16 vCPUs (AMD EPYC, Intel Xeon).", "r²SCAN+rVV10 force constants in VASP, 4 runs (98 to 102 atoms): 596 to 1,988 s each on 16 vCPUs (AMD EPYC, Intel Xeon).", "r²SCAN+rVV10 elastic constants in VASP, 6 runs (98 to 102 atoms): 1,687 to 3,033 s each on 16 vCPUs (AMD EPYC, Intel Xeon).", "HSE06 levels in VASP, 4 runs (98 to 102 atoms): 312 to 352 s each on 16 vCPUs (AMD EPYC, Intel Xeon).", "r²SCAN optical spectrum in VASP, 4 runs (98 to 102 atoms): 500 to 802 s each on 16 vCPUs (AMD EPYC).", "r²SCAN response to a field in VASP (again, by damped steps, as the Born charges had missed their sum rule), 2 runs (98 to 102 atoms): 2,469 to 2,492 s each on 16 vCPUs (Intel Xeon)."]}